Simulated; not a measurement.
{"step": "C2H5* → CH3CH* + H*", "face": "CoSi₂(110)", "about": "Part of a network of reactions for the thermal atomic layer deposition of CoSi2 on itself. The slab was cut from the crystal at rev-vdW-DF2's lattice (a = 5.349 Å), and is 7.6 Å thick, with its lowest 60% of atoms held and Co and Si outermost. In rev-vdW-DF2 its surface energy is 16% above that of the lowest face that was tried, (111), at chemical potentials midway between those of the film's equilibria with its two neighbouring solids. In rev-vdW-DF2's tests of this slab with Cl, CO and an adatom, a finer k-mesh than the energies' moved an energy of adsorption by up to 0.03 eV (1.8%), a wider cell (where the site was the same) by 0.02 eV (1.3%), and more held layers by 0.03 eV (1.8%), where the percentages are of those energies' mean size.", "method": "Plane-wave PAW DFT in our DFT code. rev-vdW-DF2 made the structures and vibrations, from starts that learned potentials proposed, and r²SCAN+rVV10, optB88-vdW and RPBE are single points on those structures. optB88-vdW is close kin to rev-vdW-DF2, so their agreement shows little, and RPBE has no dispersion, so it binds large fragments too weakly. A star marks what is adsorbed. Each fragment is alone in its cell on a clean face, where a film that grows is crowded and rough. Energies are electronic, with no zero-point energy unless they say so. The slab is Co30Si60, with its lowest 54 atoms held, in a cell of 1.21 nm² by 25 Å, with a dipole correction. Its k-mesh is 2×2 shifted for structures and 3×3 shifted for energies, which are extrapolated from a Gaussian smearing of 0.2 eV. Each energy had a search for lower electronic states. rev-vdW-DF2's also tested for a magnet, and the other methods have spin only where it found one. Wavenumbers are with the slab held still, so by the reduced mass the stretch of a bond to one of its atoms is too low, by up to about half where that atom is much the lighter. Reactants and products are each at their lowest found, and apart, from runs that aren't among those timed here. Atoms count as bonded within 1.22 times the sum of their covalent radii plus 0.1 Å, and hollows of different stacking aren't told apart.", "search": "The learned potential PET-MAD began 18 scans and 40 guesses with the bonds half made, and refined the lowest, which it also tried at 24 other places. Another learned potential climbed from 32 copies of the lowest tops. DFT tried 4 of the lowest paths, and a lower one may exist. Moves between sites and conformers are taken to be faster than the step. One calculator jumped between all these structures, which is the likely cause of any warning on its trajectory's energy.", "known_errors": ["Against 15 barriers of small molecules on Ru, Rh, Ir and NiAl, derived from measurements (three are those of functionals that match molecular beams, one of them RPBE), the mean absolute error was 0.41 eV (46% of the mean size) in rev-vdW-DF2, 0.50 (55%) in r²SCAN+rVV10, 0.35 (39%) in optB88-vdW and 0.16 (18%) in RPBE. On average rev-vdW-DF2 put the 7 from the gas 0.56 eV (77%) too low, the 5 splittings on the surface 0.29 eV (31%) too low and the 3 recombinations 0.28 eV (22%) too high. In rev-vdW-DF2, 29 differences between them of over 0.2 eV (0.87 on average) were 58% off, and 86% had the right sign. So rev-vdW-DF2 missed our pass mark (0.2 eV and 25%, with differences under 50% off and 85% right in sign). RPBE met it. Trends between faces are barely tested. No measured case had a halogen, a precursor or a large ligand, or was on Mo or a silicide.", "A random 162 steps were searched again on PET-MAD alone, about three times as hard and from another seed. In rev-vdW-DF2 its top was over 0.1 eV lower (about 14% of a typical barrier) in 24, and that much higher in 11. Only 10 of the lower ones were converged saddles that lead to the products, and those were at most 0.5 eV lower.", "As a test of the program alone, VASP made r²SCAN+rVV10 single points on the same structures for 1099 steps of smaller fragments without spin. Its barriers differed from our DFT code's by a mean 0.004 eV (0.6% of their mean size), and by at most 0.03."], "outcome": "The top is a saddle that was converged on DFT's forces, with a negative curvature along its mode. DFT relaxations from its two sides gave the structures before and after it. Those could stop at 0.05 eV/Å, so either may be a shelf and no true minimum.", "top_above_the_reactants_eV": {"rev-vdW-DF2": 0.52, "r²SCAN+rVV10": 0.4, "optB88-vdW": 0.65, "RPBE": 0.63, "range": "0.25 eV, 45% of their mean size (0.25 eV without RPBE)"}, "reaction_energy_eV": {"rev-vdW-DF2": -0.07, "r²SCAN+rVV10": -0.23, "optB88-vdW": 0.01, "RPBE": 0.07, "range": "0.30 eV, of values near zero (0.24 eV without RPBE)", "signs": "differ, but only by RPBE's"}, "rates": {"about": "By transition-state theory, at kT/h over the highest in free energy of the top and the two sides, with no tunnelling, diffusion or count of equivalent paths. Where two fragments meet, a constant is per site, and is to be multiplied by both coverages. The adsorbate's atoms vibrate harmonically on a rigid slab, with imaginary modes and those under 50 cm⁻¹ raised to that, which understates the entropy of what is loosely bound.", "°C": [200, 300, 400], "forward": {"rev-vdW-DF2_zero_point_change_to_the_top_eV": -0.14, "rev-vdW-DF2_prefactor_over_the_top_at_300_°C_per_s": "2.6e+12", "log10_rate_constant_per_s": {"rev-vdW-DF2": [8.3, 9.1, 9.6], "r²SCAN+rVV10": [9.6, 10.1, 10.5], "optB88-vdW": [6.9, 7.9, 8.6], "RPBE": [7.2, 8.2, 8.8], "range": [2.7, 2.2, 1.9], "range_without_RPBE": [2.7, 2.2, 1.9]}}, "backward": {"rev-vdW-DF2_zero_point_change_to_the_top_eV": -0.03, "rev-vdW-DF2_prefactor_over_the_top_at_300_°C_per_s": "1.0e+13", "log10_rate_constant_per_s": {"rev-vdW-DF2": [7.0, 8.1, 8.8], "r²SCAN+rVV10": [6.6, 7.7, 8.6], "optB88-vdW": [6.4, 7.6, 8.4], "RPBE": [7.3, 8.4, 9.1], "range": [0.9, 0.8, 0.7], "range_without_RPBE": [0.6, 0.5, 0.4]}}}, "in_rev-vdW-DF2": {"apart": {"C2H5*": "C to 1 Si", "CH3CH*": "C to 2 Si", "H*": "H to 1 Co and 1 Si"}, "along_the_path": {"before": {"eV_against_the_top_on_the_structures_mesh": -0.49, "parting_C1–H2_Å": 1.15, "bonded": "C to 1 Si"}, "top": {"eV_against_the_top_on_the_structures_mesh": 0.0, "parting_C1–H2_Å": 1.71, "bonded": "C to 1 Co and 1 Si; H to 1 Co and 1 Si"}, "after": {"eV_against_the_top_on_the_structures_mesh": -0.01, "parting_C1–H2_Å": 1.98, "bonded": "C to 1 Co and 1 Si; H to 1 Co and 1 Si"}}, "at_the_top": {"bonds_to_the_slab_Å": {"C1–Si(s)": [1.86], "C1–Co(s)": [2.14], "H2–Co(s)": [1.58], "H2–Si(s)": [1.78]}, "own_bonds_Å": {"C1–H3": 1.1, "C1–C4": 1.51, "C4–H5": 1.1, "C4–H6": 1.1, "C4–H7": 1.1}, "bader_charge_e": -1.0, "bader_charges_e": {"C1": -0.84, "H2": -0.26, "H3": 0.03, "C4": 0.04, "H5": 0.01, "H6": 0.01, "H7": 0.01}, "work_function_eV": {"clean": 5.09, "with_it": 4.79}, "d_band_centre_of_the_bonded_atoms_when_clean_eV": -1.17, "largest_move_of_a_slab_atom_Å": 0.17, "wavenumbers_cm-1": "453i 105 138 200 293 334 539 643 938 977 1042 1057 1237 1352 1419 1431 1594 2917 2952 2970 3002", "structure_Å": "C1 0.00 0.00 1.53; H2 -0.28 1.64 1.15; H3 -1.09 0.09 1.69; C4 0.75 -0.08 2.84; H5 0.30 -0.86 3.49; H6 0.71 0.87 3.40; H7 1.81 -0.33 2.70; Co(s) 0.87 1.34 0.10; Si(s) 0.43 -1.03 0.05; Si(s) -0.97 2.78 -0.03"}}, "run_times": ["a search for a fragment's poses with the learned potential PET-MAD (97 atoms): 341 s on 16 vCPUs (Intel Xeon).", "a search for a step's saddles with the learned potential PET-MAD (97 atoms): 1,544 s on 16 vCPUs (Intel Xeon).", "rev-vdW-DF2 search for a saddle and its ends in our DFT code, with the learned potential PET-MAD choosing the steps, 2 runs (97 atoms): 348 to 639 s each on 16 vCPUs (AMD EPYC).", "rev-vdW-DF2 relaxation of a slab in our DFT code (90 atoms): 25 s on 16 vCPUs (AMD EPYC).", "rev-vdW-DF2 single point on a slab in our DFT code, with a search for lower electronic states, 3 runs (90 to 97 atoms): 59 to 548 s each on 16 vCPUs (AMD EPYC, Intel Xeon).", "r²SCAN+rVV10 single point on a slab in our DFT code, with a search for lower electronic states, 2 runs (90 to 97 atoms): 132 to 142 s each on 16 vCPUs (AMD EPYC).", "optB88-vdW single point on a slab in our DFT code, with a search for lower electronic states, 2 runs (90 to 97 atoms): 55 to 154 s each on 16 vCPUs (AMD EPYC, Intel Xeon).", "RPBE single point on a slab in our DFT code, with a search for lower electronic states, 2 runs (90 to 97 atoms): 34 to 38 s each on 16 vCPUs (AMD EPYC).", "searches for saddles and their ends with a learned potential, and not DFT (97 atoms): 26 s on one shared H100.", "rev-vdW-DF2 force constants of an adsorbate by finite differences in our DFT code, 2 runs (97 atoms): 286 to 513 s each on 16 vCPUs (AMD EPYC, Intel Xeon)."]}